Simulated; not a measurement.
{"formula": "Cu2ZrTe2Se", "space_group": "C2/m", "property": "surface energy and band edges", "of": {"face": "(1 0 0)", "termination": "Cu, with TeSe at 0.71 Å beneath it as cut"}, "method": {"name": "r²SCAN on a slab, with HSE06 for the band edges that are marked so", "program": "dft", "known_error": "In our tests on ten faces, ionisation energies were on average 0.4 eV off in HSE06 and 0.8 in r²SCAN, and up to 1.1 and 1.7 too low (MgO), and seven faces' affinities 0.3 and 0.4 eV off on average, and up to 0.9 and 1.2; the surface energy is untested."}, "notes": ["The cut breaks 6.8 Cu–Se (2.52 Å) bonds per nm², besides 3.4 Cu–Cu (2.70 Å) contacts, for the two new faces together.", "The slab is bare and stoichiometric. A learned potential (PET-OMat) chose its cut and starting positions, from which r²SCAN relaxed it, with its middle held. A reconstruction may have been missed.", "The values leave out spin–orbit coupling.", "The remaining notes are on the crystal's structure and ground state.", "r²SCAN puts Cu's and Ag's filled d levels too high, so such a compound's gap is typically 0.6 to 1.1 eV too narrow, and can close."], "structure": {"cell": {"a": 20.004, "b": 4.04, "c": 7.271, "beta": 98.58}, "sites": [["Cu", "4i", 0.0454, 0, 0.1577], ["Cu", "4i", 0.2866, 0, 0.5765], ["Zr", "4i", 0.3583, 0, 0.9504], ["Te", "4i", 0.2496, 0, 0.2191], ["Te", "4i", 0.4184, 0, 0.6298], ["Se", "4i", 0.0812, 0, 0.8535]], "relaxed_in": "r²SCAN", "starting_structure": "a calculated one, made by putting other elements into a structure from the Materials Project or the Crystallography Open Database and relaxing it with the learned potential PET-OMat", "slab": {"atoms": 36, "thickness_A": 29.7, "surface_cell": {"a": 4.04, "b": 7.27, "gamma": 90.0}}}, "values": {"surface_energy_J_per_m2": 0.23, "ionisation_energy_eV": 4.57, "electron_affinity_eV": 4.26, "ionisation_energy_hse06_eV": 4.83, "electron_affinity_hse06_eV": 4.13, "gap_at_face_eV": 0.31, "tensile_surface_stress_averaged_over_directions_N_per_m": -0.4, "outer_atoms_move_out_from_slab_middle_A": {"Cu": -0.33}}, "ground_state": {"method": "r²SCAN", "program": "dft", "energy_above_hull_meV_per_atom": 0, "magnetic_order": "none"}, "run_times": {"this_property": ["The learned potential PET-OMat, first guess at the structure, which DFT may not use (12 atoms): 7 s on 4 vCPUs (Intel Xeon).", "The learned potential PET-OMat, screening and relaxations of candidate slabs, 3 runs (at most 128 atoms): from 30 s (1 face) to 5.4 min (14 faces) on 16 vCPUs (AMD EPYC), summing to 7.5 min.", "r²SCAN relaxation in a fixed cell, 6 runs (cell with vacuum): from 22 s (36 atoms, 24 k-points, 2 steps) to 93 s (60 atoms, 12 k-points, 5 steps) on 16 vCPUs (AMD EPYC), summing to 3.9 min.", "r²SCAN single point, 6 runs (cell with vacuum): from 19 s (24 atoms, 21 k-points) to 67 s (60 atoms, 14 k-points) on 16 vCPUs (AMD EPYC), summing to 3.6 min.", "r²SCAN single point, 6 runs: from 31 s (12 atoms, 112 k-points) to 41 s (36 atoms, 4 k-points, cell with vacuum) on 4 vCPUs, summing to 3.5 min.", "r²SCAN single point with band energies, 3 runs (cell with vacuum): from 54 s (36 atoms, 28 k-points, bands at 26 k-points) to 3.0 min (60 atoms, 14 k-points, bands at 24 k-points) on 16 vCPUs (AMD EPYC), summing to 4.8 min.", "r²SCAN single point with band energies, 2 runs (12 atoms, bands at 1 k-point): 16 s (64 k-points) and 20 s (80 k-points) on 4 vCPUs.", "HSE06 single point with band energies (12 atoms, 64 k-points, bands at 4 k-points): 38 s on 16 vCPUs (AMD EPYC).", "HSE06 single point (12 atoms, 64 k-points): 3.7 min on 16 vCPUs (AMD EPYC).", "HSE06 single point, 3 runs (cell with vacuum): from 73 s (24 atoms, 12 k-points) to 2.1 min (36 atoms, 4 k-points) on 16 vCPUs (AMD EPYC), summing to 4.7 min.", "Together these used 8.0 vCPU-hours.", "These runs were for 3 cuts of its faces together."]}}